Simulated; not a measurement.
{"formula": "Ho2Ru2O7", "space_group": "Fd-3m", "property": "band gap and magnetic moments under pressure", "method": {"name": "r²SCAN, from cells of slightly less and more volume with the shape and atoms relaxed, at 0 K", "program": "our DFT code", "known_error": "In our tests of r²SCAN on nine mostly stiff crystals without moments, the gap's dE/d ln V was on average 1.0 eV from the measured one and its dE/dP 7 meV per GPa, though a soft crystal's error per GPa can be many times that, and those tests say nothing of a magnet's slopes; none of those tests used our PAW files with 4f in the core."}, "notes": ["With 4f held in the core, the band edges are those of the other electrons, and the real crystal may have a 4f level between them.", "The remaining notes are on the crystal's structure and ground state.", "Ho is calculated as trivalent, with its 4f electrons held in the core, so their moment and levels are left out. Its PAW file is pslibrary's, regenerated with an added f projector that was set by agreement with VASP.", "r²SCAN can choose the wrong magnetic order, or give one to a crystal that really has none."], "caution": "Some of these results are doubtful; see the notes after them.", "structure": {"origin_choice": 2, "cell": {"a": 10.108}, "sites": [["Ho", "16c", 0, 0, 0], ["Ru", "16d", 0.5, 0.5, 0.5], ["O", "8a", 0.125, 0.125, 0.125], ["O", "48f", 0.4125, 0.125, 0.125]], "relaxed_in": "r²SCAN", "starting_structure": "a measured one from the Crystallography Open Database"}, "values": {"gap_slope_with_pressure_meV_per_GPa": -3.7, "gap_slope_with_log_volume_eV": 0.8, "least_direct_gap_slope_with_log_volume_eV": 0.8, "log_moment_slope_with_log_volume": 0.38, "hydrostatic_bulk_modulus_GPa": 215}, "ground_state": {"method": "r²SCAN", "program": "our DFT code", "energy_above_hull_meV_per_atom": 0, "band_gap_eV": 0.12, "magnetic_order_without_4f_moments": "antiferromagnetic", "kind_of_order_is_decided_in_this_method": false}, "notes_on_the_results": {"notes": ["With 1% less and more volume (steps of 0.01 in ln V), and the shape and atoms relaxed, in the same magnetic order, the pressure changes by +2.20 and −2.10 GPa, which is a bulk modulus of 215 GPa.", "The r²SCAN gap changes by −8 meV when squeezed and by +8 meV when stretched, so dE/d ln V is 0.80 eV and dE/dP is −3.7 meV per GPa.", "The least direct gap changes by −8 meV when squeezed and by +8 meV when stretched, so its dE/d ln V is 0.80 eV and its dE/dP is −3.7 meV per GPa.", "The integral of the spin density's size, which is 0.32 μB per atom, changes by −0.39% when squeezed and by +0.38% when stretched, so d ln m/d ln V is 0.38.", "A slope of under 1 eV in the volume is within the method's error, so even its sign is unsure.", "The remaining notes are on the crystal's structure and ground state.", "The magnetic order is undecided, since the states that were compared may fill their orbitals differently.", "In its magnetic order, a distortion shifts atoms by up to 0.02 Å, which is averaged out in the structure that is given.", "Without a U, the gap in r²SCAN of a compound with moments on an open d shell can be several times too narrow.", "The ground state leaves out spin–orbit coupling, which is strong on Ru, and can change or remove the moments, and with them the order and any gap."]}, "run_times": {"this_property": ["Our DFT code, r²SCAN relaxation in a fixed cell, 5 runs (44 atoms, 72 k-points, spin-polarised): from 51 s (1 step) to 2.0 min (5 steps) on 16 vCPUs (AMD EPYC), summing to 7.0 min.", "Our DFT code, r²SCAN single point with band energies, 3 runs (44 atoms, 72 k-points, bands at 48 k-points, spin-polarised): 1.7 to 2.0 min each on 16 vCPUs (AMD EPYC), summing to 5.6 min.", "Together these used 3.4 vCPU-hours."]}}